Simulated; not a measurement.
{"formula": "Rb3Sc3TiSe8", "space_group": "R-3m", "property": "Bader charges", "method": {"name": "r²SCAN+rVV10, with Bader's analysis of the density", "program": "our DFT code", "known_error": "In our tests on over 100 crystals, our DFT code's and VASP's mean charges of an element differed by 0.01 e in the median, and by about 0.3 e at most, in perchlorates, where our DFT code's match a calculation with all the electrons."}, "notes": ["Sites are numbered by element in the order of the structure's list, and are given only where an element's atoms differ by 0.05 e or more.", "A Bader charge is not an oxidation state: in a salt it's usually smaller, and in an alloy it also counts how the atoms share the space.", "Our own script averages the atoms' charges, and gives any maximum of the density on a bond between two like atoms of a non-metal or metalloid to those atoms."], "caution": "The crystal's structure or ground state is in some doubt; see the notes after the results.", "values": {"mean_charges_e": {"Rb": 0.8, "Sc": 1.81, "Ti": 1.79, "Se": -1.2}, "charges_of_unlike_sites_e": {"Se1": -1.28, "Se2": -1.18}, "mean_basin_volumes_Å3": {"Rb": 27.6, "Sc": 10.7, "Ti": 10.0, "Se": 35.1}}, "structure": {"cell": {"a": 7.763, "c": 24.044}, "sites": [["Rb", "9d", 0.5, 0, 0.5], ["Sc", "9e", 0.5, 0, 0], ["Ti", "3a", 0, 0, 0], ["Se", "6c", 0, 0, 0.2708], ["Se", "18h", 0.1609, 0.8391, 0.0609]], "relaxed_in": "r²SCAN+rVV10", "starting_structure": "a calculated one from the Alexandria database"}, "ground_state": {"method": "r²SCAN+rVV10", "program": "our DFT code", "energy_above_hull_meV_per_atom": 11, "magnetic_order": "none"}, "notes_on_the_results": {"notes": ["The basins leave out 3% of the cell, where the density is under 0.001 electrons per bohr³.", "The remaining notes are on the crystal's structure and ground state.", "At its size, the gap in r²SCAN+rVV10 is typically 20 to 40% too narrow, by our tests, and can be under half the real one."]}, "run_times": {"this_property": ["Our DFT code, r²SCAN+rVV10 single point with Bader charges (15 atoms, 108 k-points): 53 s on 4 vCPUs (Intel Xeon)."]}}